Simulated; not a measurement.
{"formula": "AuAl5S8", "space_group": "F-43m", "property": "spin–orbit splittings at the band edges", "method": {"name": "r²SCAN with spin–orbit coupling", "program": "dft", "known_error": "In our tests on 11 semiconductors with no atom heavier than tellurium, r²SCAN's split-off energies were typically 5% under the measured ones (in Carrier and Wei, arXiv:cond-mat/0403409), while its gaps are usually too narrow, and its spin splittings have had only one test against measurement (Sakano et al., arXiv:1205.3005)."}, "notes": ["The bands, and so the gap, were made self-consistent with spin–orbit coupling, with no atom moved.", "Coordinates of k are in the reciprocal axes of the conventional cell.", "The remaining notes are on the crystal's structure and ground state.", "The gap in r²SCAN is typically 20 to 30% too narrow, by our tests."], "structure": {"cell": {"a": 10.101}, "sites": [["Au", "4a", 0, 0, 0], ["Al", "4c", 0.25, 0.25, 0.25], ["Al", "16e", 0.6311, 0.6311, 0.6311], ["S", "16e", 0.3832, 0.3832, 0.3832], ["S", "16e", 0.8633, 0.8633, 0.8633]], "relaxed_in": "r²SCAN", "starting_structure": "a guess, made by putting other elements into another crystal's structure, and relaxing or resizing it with learned potentials"}, "values": {"r²SCAN_gap_without_the_coupling_eV": 1.64, "r²SCAN_gap_with_the_coupling_eV": 1.58, "valence_top_at": "near k = (0.42, 0.42, 0)", "conduction_bottom_at": "Γ", "valence_spin_splitting_meV": 54, "conduction_spin_splitting_meV": 0, "conduction_spin_splitting_coefficient_α_eV_Å": "under 0.05"}, "ground_state": {"method": "r²SCAN", "program": "dft", "energy_above_hull_meV_per_atom": 51, "magnetic_order": "none"}, "notes_on_the_results": {"notes": ["Without the coupling, neither edge is a threefold level that lies clear of the other bands, so no split-off energy is given.", "Spins at the valence edge: the band's two branches lie 54 meV apart. The edge is a valley away from the k-points at which time reversal makes them meet, so it has no linear coefficient. Of such points the band comes nearest to the edge at L, 107 meV lower, near which its branches part by 2αk, with α of 0.18 eV Å across [1 1 1] and next to nothing along it.", "Spins at the conduction edge: the band's two branches lie within 1 meV of each other. Near Γ they have no splitting that is linear in k, or one with a coefficient under 0.05 eV Å."]}, "run_times": {"this_property": ["r²SCAN+SOC single point with band energies (14 atoms, 4×4×4 k-mesh, with a search for the band edges over many further k-points): 17 s on 16 vCPUs (AMD EPYC)."]}}